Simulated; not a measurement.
{"formula": "GaS", "space_group": "P6_3/mmc", "property": "large polarons", "method": {"name": "r²SCAN+rVV10, by Fröhlich's model and Feynman's solution of it, from the band masses, the Born charges and the vibrations at Γ, with the response to a field in r²SCAN", "program": "dft", "known_error": "In our tests on six simple semiconductors and halides, the electrons' coupling lay within 20% of the value that follows from measurements in five (listed by Devreese, arXiv:cond-mat/0004497) and was half of it in CuCl (whose measured phonon we took from memory), and holes, edges of d or f bands and compounds of Pb, Bi or Po weren't tested."}, "notes": ["Masses are in electron masses, at the polar phonons' energy from each band edge, and α is the Fröhlich coupling. The model leaves out short-range forces, which can trap a carrier whatever its α.", "The remaining notes are on the crystal's structure and ground state.", "The gap in r²SCAN+rVV10 is typically 20 to 30% too narrow, by our tests."], "structure": {"cell": {"a": 3.581, "c": 15.507}, "sites": [["Ga", "4e", 0, 0, 0.1714], ["S", "4f", "1/3", "2/3", 0.1024]], "relaxed_in": "r²SCAN+rVV10", "starting_structure": "a calculated one from the Materials Project"}, "values": {"electron_frohlich_coupling": 0.568, "electron_polaron_binding_meV": 25, "electron_polaron_mass_m_e": 0.56, "hole_frohlich_coupling": 0.745, "hole_polaron_binding_meV": 33, "hole_polaron_mass_m_e": 0.63, "mean_longitudinal_polar_phonon_meV": 43}, "ground_state": {"method": "r²SCAN+rVV10", "program": "dft", "energy_above_hull_meV_per_atom": 0, "magnetic_order": "none"}, "notes_on_the_results": {"notes": ["ε∞ is 5.93 and ε₀ is 8.12, and 1/ε∞ − 1/ε₀, as a mean over directions, is 0.0435. The longitudinal polar modes that screen most lie at about 43 meV.", "Electrons, at L: the conductivity mass is 0.49, and α uses ⟨√m⟩² = 0.55, over 2 bands. Summed over the polar modes, α is 0.57, and with a mean phonon of 43 meV the length √(ħ/2mω) is 12.6 Å. The polaron is bound by 24.8 meV, and its mass is 0.56. With the band's anisotropy, the coupling is taken to add to the polaron's mass as α = 0.67 would in a round band. By direction and band, the masses run from about 0.25 to 2.7 or more, so one mass stands for them only roughly.", "Holes, at Γ: the conductivity mass is 0.51, and α uses ⟨√m⟩² = 0.84. Summed over the polar modes, α is 0.75, and with a mean phonon of 44 meV the length √(ħ/2mω) is 10.2 Å. The polaron is bound by 32.9 meV, and its mass is 0.63. With the band's anisotropy, the coupling is taken to add to the polaron's mass as α = 1.18 would in a round band. By direction and band, the masses run from about 0.17 to 2.8 or more, so one mass stands for them only roughly."]}, "run_times": {"this_property": ["r²SCAN+rVV10 finite-difference Γ-point phonons with their ground state (8 atoms, 128 k-points): 25 s on 16 vCPUs (AMD EPYC).", "r²SCAN DFPT permittivity and Born charges with their ground state (8 atoms, 128 k-points, 128-point k-mesh for the field's response in a reduced basis): 77 s on 16 vCPUs (AMD EPYC).", "r²SCAN+rVV10 single point with band energies, 2 runs (8 atoms, 98 k-points): 11 s (bands at 42 k-points) and 13 s (bands at 49 k-points) on 4 vCPUs (Intel Xeon).", "Together these used 29 vCPU-minutes."]}}